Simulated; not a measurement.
{"formula": "MoF3", "space_group": "R-3c", "property": "dielectric response", "method": {"name": "r²SCAN+U (U = 2.7 eV on Mo) finite displacements for the vibrations and the Born charges, by forces and Berry phases, and HSE06 perturbation theory for the electronic permittivity, at 0 K, in its magnetic order", "program": "dft", "known_error": "In our tests of this method on magnetic insulators in which HSE06 gave a value, most of them with a U, the electronic permittivity was typically 5% from the measured one (12 crystals, whose mean errors reached 10%), and the static one typically 7% (15, many measured at room temperature, whose mean errors reached 21%), but no tested crystal had a moment on a 4d or 5d metal."}, "notes": ["Perturbation theory here doesn't take r²SCAN with spin, so the electronic permittivity is HSE06's, on the same structure.", "The indices and the reflectance, at normal incidence, hold well below the gap and above the vibrations, and the polarisability is by Clausius and Mossotti's relation. A single permittivity is a mean over directions, and the single index and the reflectance follow from the mean electronic permittivity. The principal indices are listed lowest first, and the birefringence is their spread.", "Tensors have x along a and y in the plane of a and b, and a Born tensor is that of the atom at its site's listed position, with a row for each direction of the field.", "The listed frequencies are harmonic, at Γ and transverse, with each degenerate set given once. Stability away from Γ wasn't calculated.", "The remaining notes are on the crystal's structure and ground state.", "The gap in r²SCAN+U may be too narrow, but a U on Mo or W can also open a gap in a crystal that is really a metal.", "r²SCAN+U can choose the wrong magnetic order, or give one to a crystal that really has none."], "structure": {"cell": {"a": 5.187, "c": 14.612}, "sites": [["Mo", "6b", 0, 0, 0], ["F", "18e", 0.3591, 0, 0.25]], "relaxed_in": "r²SCAN+U (U = 2.7 eV on Mo)", "starting_structure": "a measured one from the Crystallography Open Database"}, "values": {"static_permittivity": 4.85, "electronic_permittivity": 2.66, "ionic_permittivity": 2.19, "refractive_index": 1.63, "principal_refractive_indices": [1.617, 1.617, 1.661], "birefringence": 0.044, "reflectance_below_the_gap": 0.058, "electronic_polarisability_Å3_per_formula_unit": 4.83, "static_permittivity_tensor": [[4.66, 0, 0], [0, 4.66, 0], [0, 0, 5.25]], "electronic_permittivity_tensor": [[2.61, 0, 0], [0, 2.61, 0], [0, 0, 2.76]], "born_charges_e": [{"site": "Mo", "mean": 3.56, "tensor": [[3.44, -0.43, 0], [0.43, 3.44, 0], [0, 0, 3.81]]}, {"site": "F", "mean": -1.19, "tensor": [[-0.6, 0, 0], [0, -1.69, -0.98], [0, -0.97, -1.27]]}], "infrared_active_frequencies_cm-1": [183, 201, 218, 354, 478, 481], "permittivity_that_each_adds": [0.1, 0.07, 0.17, 0.14, 1.05, 0.66], "other_optical_frequencies_cm-1": [123, 202, 205, 246, 262, 360, 521, 614], "highest_polar_longitudinal_frequency_cm-1": 633}, "ground_state": {"method": "r²SCAN+U", "program": "dft", "energy_above_hull_meV_per_atom": 0, "magnetic_order": "antiferromagnetic"}, "notes_on_the_results": {"notes": ["Of the 2.19 that the ions add to the mean permittivity, 1.05 comes from the vibration at 478 cm⁻¹ (kinetic energy 82% F and 18% Mo) and 0.66 from that at 481 cm⁻¹ (81% F and 19% Mo). The lowest vibration that adds 0.1 or more is at 183 cm⁻¹ (94% F), and adds 0.10. The polar vibrations' mean frequency, weighted by what each adds and taken over inverse squares, is 358 cm⁻¹.", "The lowest optical vibration's kinetic energy is 100% F, and the highest one's 100% F.", "The structure's symmetry forbids piezoelectricity.", "For comparison, the crystal was relaxed again and calculated wholly in PBEsol, with a U of 4.38 eV on Mo. Its volume there is 2.0% larger. That gives a mean electronic permittivity of 2.69 and a static one of 4.84, with the lowest vibration at 112 cm⁻¹. That relaxation, and any run in PBEsol with phonons or Berry phases, count in this record's times, but not in its values."]}, "run_times": {"this_property": ["r²SCAN+U finite-difference Γ-point phonons with their ground state (8 atoms, 108 k-points, spin-polarised): 66 s on 16 vCPUs (AMD EPYC).", "r²SCAN+U single point with Berry-phase polarisation, 5 runs (8 atoms, 5×5×5 k-mesh, spin-polarised): 14 to 42 s each on 4 vCPUs (AMD EPYC), summing to 3.0 min.", "HSE06 single point (8 atoms, 25 k-points, spin-polarised): 8 s on 16 vCPUs (AMD EPYC).", "HSE06 DFPT permittivity and Born charges with their ground state (8 atoms, 25 k-points, 72-point k-mesh for the field's response in a reduced basis, 3×3×3 k-mesh for the exact exchange in that response, spin-polarised): 21 min on 32 vCPUs (AMD EPYC).", "PBEsol+U single point, 2 runs (8 atoms, spin-polarised): 6 s (108 k-points) and 10 s (7×7×7 k-mesh) on 4 vCPUs (AMD EPYC).", "PBEsol+U relaxation (8 atoms, 108 k-points, spin-polarised, 6 steps): 7 s on 4 vCPUs (AMD EPYC).", "PBEsol+U single point with band energies, 2 runs (8 atoms, 7×7×7 k-mesh, spin-polarised): 12 s (bands at 29 k-points) and 22 s (bands at 92 k-points) on 4 vCPUs (AMD EPYC).", "PBEsol+U DFPT Γ-point phonons, permittivity and Born charges with their ground state (8 atoms, 108 k-points, spin-polarised): 94 s on 16 vCPUs (AMD EPYC).", "Together these used 12 vCPU-hours."]}}